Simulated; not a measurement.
{"formula": "RbYbGaTe3", "space_group": "Cmcm", "property": "electric field gradients and quadrupole couplings", "method": {"name": "r²SCAN+rVV10", "program": "dft", "known_error": "In our tests on 74 crystals, none a known magnet or with a U, 83 quadrupole couplings lay typically 10% from the measured ones, but small ones can be far off, and in four salts with nearly degenerate d orbitals Fe's Mössbauer splittings were mostly 1.6 to 3 times too large."}, "notes": ["The gradients are for atoms at rest. Vzz is the tensor's principal value of largest size. A coupling is the size of eQVzz/h, for the isotope's tabulated quadrupole moment Q (Stone, IAEA, INDC(NDS)-0833, 2021). A site's number counts its element's sites in the structure's order.", "Spin–orbit coupling is left out, which can move the gradients at and beside Yb and Te. In our tests it moved some heavy elements' by next to nothing, and Bi's in Bi₂Se₃ by over half.", "The gradients are those of the magnetic state, whose order, uneven filling of the orbitals or slight distortion can give a site a gradient or an asymmetry that the structure's symmetry forbids. Where it makes a site's atoms differ, the largest is given. An NQR line leaves out the hyperfine field of that order, which would split it.", "The remaining notes are on the crystal's structure and ground state.", "r²SCAN binds trivalent Yb too weakly, by about 0.6 eV for each Yb atom beyond its usual error, and divalent YbCl₂ by 0.4, in our tests against measurement.", "r²SCAN+rVV10 can give a metal moments that are too large, or that the real one lacks, and can choose the wrong order."], "caution": "Some of these results are doubtful; see the notes after them.", "structure": {"cell": {"a": 4.493, "b": 15.853, "c": 11.762}, "sites": [["Rb", "4c", 0, 0.2532, 0.25], ["Yb", "4a", 0, 0, 0], ["Ga", "4c", 0, 0.5382, 0.25], ["Te", "4c", 0, 0.9376, 0.25], ["Te", "8f", 0, 0.3706, 0.5643]], "relaxed_in": "r²SCAN+rVV10", "starting_structure": "a calculated one from the Open Quantum Materials Database"}, "values": {"sites": {"Rb": {"Vzz_1e21_V_per_m2": 0.34, "asymmetry": 0.12, "isotope": "87Rb", "quadrupole_coupling_size_MHz": 1.1, "highest_NQR_line_MHz": 0.55}, "Yb": {"Vzz_1e21_V_per_m2": null}, "Ga": {"Vzz_1e21_V_per_m2": 4.85, "asymmetry": 0.93, "Vzz_axis": "along a", "isotope": "69Ga", "quadrupole_coupling_size_MHz": 20.0, "highest_NQR_line_MHz": 11.4}, "Te1": {"Vzz_1e21_V_per_m2": 35.5, "asymmetry": 0.68}, "Te2": {"Vzz_1e21_V_per_m2": 41.1, "asymmetry": 0.02}}}, "ground_state": {"method": "r²SCAN+rVV10", "program": "dft", "energy_above_hull_meV_per_atom": 31, "magnetic_order": "ferromagnetic", "kind_of_order_is_decided_in_this_method": false}, "notes_on_the_results": {"notes": ["In 10²¹ V/m², Vzz comes out as +2.5 (asymmetry 0.45) at Yb. That isn't given as a value, since the f shell may be partly filled, and this calculation can't be relied on for which of its orbitals are filled.", "By Löwdin's projections, Ga's p orbital along the axis of Vzz holds 0.59 electrons, and the two across it 0.66 each on average. These counts move charge from anions to cations, so they compare only between sites with like neighbours, and to about 0.03 electron. In our tests an imbalance of under 0.2 electron followed the gradient poorly.", "At Rb, Te1 and Te2, a coarser mesh of k-points may change the gradient by up to a quarter, or by 0.04 × 10²¹ V/m² where it is small.", "Where the asymmetry is near 1, Vzz's sign and axis say little.", "The remaining notes are on the crystal's structure and ground state.", "The magnetic order is undecided, since the lowest states are too close to rank with confidence.", "r²SCAN puts ytterbium's filled 4f states too high, which often closes a gap, and then makes its magnetic order unreliable. In that functional the crystal's electrons nearly fill whole bands, so the real one may well be a semiconductor.", "Spin–orbit coupling takes the ground state's density of states at the Fermi level from 0.71 to 1.42 per eV per atom. So large a change may come from a sharp peak, and is then unreliable.", "Its moment on Yb probably comes from its 4f states lying too high, since divalent Yb has none."]}, "run_times": {"this_property": ["r²SCAN+rVV10 single point with electric field gradients, 2 runs (12 atoms, spin-polarised): 2.3 min (288 k-points) and 3.6 min (432 k-points) on 16 vCPUs (Intel Xeon).", "r²SCAN+rVV10 single point (12 atoms, 320 k-points, spin-polarised): 3.2 min on 16 vCPUs (Intel Xeon).", "Together these used 2.4 vCPU-hours."]}}